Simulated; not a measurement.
{"material": "Im-3m Cr(100) on I-42m Cu₂HgSiTe₄(001)", "family": "metals on semiconductors and insulators", "design": {"substrate": "Cu2HgSiTe4", "film": "Cr", "fit": 1}, "method": "One abrupt interface between two stoichiometric slabs in vacuum, at 0 K, with the film strained to the substrate. Indices are on the axes of each space group's standard setting. Each crystal was relaxed beforehand in r²SCAN+rVV10 in VASP. The learned potential PET-MAD ranked its faces and endings, and with D3 chose the arrangement, and but for magnetic metals and some other magnets set the film's thinning and inner displacements and each slab's far face, which DFT holds as they are. r²SCAN+rVV10 in our DFT code (PAW, 480 eV, dipole correction) relaxed up to 6 Å on each side of the interface, and the same atoms of each slab alone, for up to three pairs of endings. The values are those of the pair with the highest work of separation less the cost of its two cuts, which is the potential's less what the bare slabs gain in DFT. Band edges are those of the unstrained bulk crystals in HSE06, plus any spin–orbit shift from r²SCAN in VASP, lined up by the atoms' potentials in each slab's middle, and followed to the interface along any field there.", "check_against_measurements": {"summary": "The barriers were compared with published measurements on 249 pairs, whatever face was measured and with a pair's two barriers related by its measured gap, and were 0.45 eV off for electrons and 0.53 for holes (root mean square), with the largest misses on wide gaps. Their differences between two substrates under one metal beat predicting none, though for electrons only narrowly without the gaps of over 5 eV, but those between two metals on one substrate didn't: they were 0.44 eV off against 0.38, though 70% of those measured at 0.2 eV or more had the right sign. The works were compared with those of 62 pairs, mostly from liquid drops on ceramics or glass and then raised by 28% (the median by which the solid metals' calculated surface energies exceed their liquids' measured surface tensions), and were 0.76 J/m² too high on average, most of all on nitrides, SiC and diamond, and their differences were worse than predicting none (1.04 against 0.54 J/m²). The dipole is unchecked. Where two metals' barriers were calculated to differ by 0.65 eV or more, the measured difference was typically a third of that, so a ranking of metals is the calculation's, and may not hold in real contacts. The 25 electron barriers that were calculated at 0.6 eV or less, with 1.5 eV or more for holes, were 0.5 eV too low on average. About a fifth of the library was added after this comparison: most of its magnets, ordered alloys and semimetals, every crystal of over 24 atoms, and those with Pr, Nd or a noble gas. Eleven electron barriers with those metals, seven of them Cr's, were then 0.77 eV off, or 0.43 without Cr on BN, which was 2.2 eV too low. Three more were stopped unfinished.", "properties": {"electron barrier": {"bar": "missed, with an error in a change of substrate of 0.63 eV, against a bar of 0.40 and 1.31 for predicting no change", "least_change_taken_as_resolved": "0.65 eV"}, "hole barrier": {"bar": "missed, with an error in a change of substrate of 0.80 eV, against a bar of 0.40 and 1.71 for predicting no change", "least_change_taken_as_resolved": "0.8 eV"}}, "failed": {"a barrier's change between two metals on one substrate": "an error of 0.44 eV, against a bar of 0.40 and 0.38 for predicting no change", "work of separation": "an error in a change of 1.04 J/m², against a bar of 0.45 and 0.54 for predicting no change"}}, "warnings": ["Spin–orbit coupling may close or invert Cu₂HgSiTe₄'s gap, which these edges don't allow for, so they may be out by a few tenths of an eV.", "r²SCAN makes chromium's moments several times too large, and its real order is a spin-density wave, so these values needn't be real chromium's.", "Chromium's calculated lattice constant is 2.3% over the measured one, so the strains aren't real chromium's.", "Nothing tests how far the two crystals would react in time, or whether this interface could be grown. Other faces, endings or oxygen contents can give very different values."], "caution": "Some of these results are doubtful; see the notes after them.", "substrate": {"formula": "Cu2HgSiTe4", "space_group": "I-42m", "lattice_lengths_A": [6.121, 6.121, 11.793], "face": "(001)", "cells_in_the_ending": 1, "outer_planes_before_relaxing": "Cu, Te₂ at 1.4 Å, HgSi at 2.9 Å (the cut goes through a plane of Cu₂, and leaves it partly filled, with Cu)", "on_the_relaxed_bare_face": "each element's outermost atom lies at a depth of 0.0 Å for Te, 1.0 Å for Cu, 1.5 Å for Hg and 1.7 Å for Si", "hse06_gap_eV": 0.69, "r2scan_rvv10_gap_without_spin_orbit_coupling_eV": 0.3, "spin_orbit_coupling_included": true, "bare_ionisation_energy_eV": 5.04, "bare_electron_affinity_eV": 4.34}, "film": {"formula": "Cr", "space_group": "Im-3m", "lattice_lengths_A": [2.951, 2.951, 2.951], "face": "(100)", "cells_in_the_ending": 1, "outer_planes_before_relaxing": "Cr, Cr at 1.5 Å, Cr at 3.0 Å", "space_group_note": "The group is that without the spins. The cell was relaxed in a magnetic order of lower symmetry.", "note": "The lattice lengths are the unstrained crystal's, and the bare levels the strained film's.", "bare_work_function_eV": 3.84}, "fit": "4 cells of Cr(100) on 1 of Cu₂HgSiTe₄(001), with [001] along [100], in 37.5 Å² and 64 atoms; the film is strained by +3.7% and +3.7% in the plane and −4.1% along its normal", "values": {"electron_barrier_eV": 0.6, "hole_barrier_eV": 0.09, "work_of_separation_J_per_m2": 2.23, "shortest_distance_across_A": 2.62, "interface_dipole_eV": -1.1}, "standard_errors": {"electron_barrier_eV": 0.2, "hole_barrier_eV": 0.2, "interface_dipole_eV": 0.2}, "definitions": {"electron_barrier_eV": "The substrate's conduction edge less the Fermi level.", "hole_barrier_eV": "The Fermi level less the substrate's valence edge.", "work_of_separation_J_per_m2": "The energy to part the interface into two relaxed slabs, with the film still strained.", "shortest_distance_across_A": "The shortest distance between an atom of the substrate and one of the film.", "interface_dipole_eV": "How far joining raises the film's levels against the substrate's, from where a common vacuum level puts them.", "standard_errors": "Rough allowances for tied endings, a field in a slab, charge in r²SCAN's bands or a semimetal's gap on the k-mesh. They aren't statistical, and leave out the method's own error."}, "search": ["the learned potential PET-MAD, with D3's dispersion, relaxed 32 placings, and has a work of separation of 3.20 J/m² for this one", "Cu₂HgSiTe₄ ends, before relaxing and in one cell of its face, in Cu, Te₂ at 1.4 Å, HgSi at 2.9 Å (the cut goes through a plane of Cu₂, and leaves it partly filled, with Cu)", "Cr ends, before relaxing and in one cell of its face, in Cr, Cr at 1.5 Å, Cr at 3.0 Å", "the potential has no spin, and was given V in place of Cr", "in the search, magnetic Cr kept its bulk's structure throughout"], "other_endings": [], "bonding": "shortest distance across 2.62 Å (Cr–Cu, the film's atom first); contacts within 1.17 times their covalent radii and 0.7 Å of both atoms' shortest: Cr–Cu 13.3 per nm² at 2.62–2.90 Å, Cr–Te 26.7 per nm² at 2.71–3.08 Å", "magnetism": ["bulk Cr is antiferromagnetic, with 2.7 µB on Cr, which came lowest from 3 collinear starts in VASP's r²SCAN before it was relaxed, by 293 meV for each magnetic atom; longer and non-collinear orders weren't tried, and the real crystal's may differ", "in our DFT code's spheres, which differ from VASP's, its magnetic atoms nearest the interface have 3.0 to 3.2 µB on Cr, against 3.4 µB on Cr at the bare face; inside the slab they have 2.7 µB on Cr", "Cr's cells are counted as magnetic ones, and its slab's moments needn't cancel", "with spins started as in the bulk, the joined cell has −0.3 µB, and its parts 0.0"], "moments_of_the_structures_atoms_bohr_magnetons": [-0.0, -0.0, -0.0, -0.0, -0.0, -0.0, -0.0, -0.0, -0.0, -0.0, -0.0, -0.0, -0.0, -0.0, -0.0, -0.0, -0.0, -0.0, -0.0, 0.0, 0.0, -0.0, 0.0, -0.01, -0.01, -0.0, -0.0, -0.0, 0.01, -0.08, -0.08, 0.08, -3.38, 2.77, -2.59, 2.73, -2.73, 2.76, -2.67, 3.05, -3.38, 2.77, -2.58, 2.73, -2.72, 2.75, -2.51, 3.15, -3.38, 2.77, -2.58, 2.73, -2.72, 2.76, -2.51, 2.96, -3.38, 2.77, -2.6, 2.73, -2.77, 2.76, -2.72, 3.05], "structure": {"cell_A": [[6.121, 0.0, 0.0], [0.0, 6.121, 0.0], [0.0, 0.0, 46.08]], "symbols": "Cu Te Te Hg Si Te Te Cu Cu Te Te Hg Si Te Te Cu Cu Te Te Hg Si Te Te Cu Cu Te Te Hg Si Te Te Cu Cr Cr Cr Cr Cr Cr Cr Cr Cr Cr Cr Cr Cr Cr Cr Cr Cr Cr Cr Cr Cr Cr Cr Cr Cr Cr Cr Cr Cr Cr Cr Cr", "substrate_atoms": 32, "positions_from_the_learned_potential_A": [[3.06, 0.05, 6.56], [1.2, 4.62, 6.59], [4.97, 1.53, 6.59], [3.05, 3.05, 8.09], [6.12, 6.12, 8.25], [4.69, 4.71, 9.8], [1.43, 1.41, 9.81], [6.12, 3.06, 11.16], [3.06, 6.12, 11.16], [4.46, 1.66, 12.51], [1.66, 4.46, 12.51], [0.0, 0.0, 14.11], [3.06, 3.06, 14.11], [1.66, 1.66, 15.7], [4.46, 4.46, 15.7], [3.06, 0.0, 17.05], [0.0, 3.06, 17.05], [1.4, 4.72, 18.4], [4.72, 1.4, 18.4], [3.06, 3.06, 20.0], [0.0, 0.0, 20.0], [4.72, 4.72, 21.6], [1.4, 1.4, 21.6], [6.12, 3.06, 22.95], [3.06, 6.12, 22.95], [4.51, 1.62, 24.34], [1.62, 4.5, 24.33], [5.12, 5.1, 25.44], [3.35, 3.34, 25.87], [2.94, 6.07, 28.01], [6.06, 2.94, 28.01], [2.92, 2.92, 28.08], [2.96, 2.97, 39.52], [1.43, 4.5, 38.1], [2.96, 2.97, 36.69], [1.43, 4.5, 35.27], [2.96, 2.97, 33.86], [1.43, 4.5, 32.44], [2.96, 2.97, 31.03], [1.43, 4.5, 29.61], [6.02, 2.97, 39.52], [4.49, 4.5, 38.1], [6.02, 2.97, 36.69], [4.49, 4.5, 35.27], [6.02, 2.97, 33.86], [4.49, 4.5, 32.44], [6.02, 2.97, 31.03], [4.49, 4.5, 29.61], [2.96, 6.03, 39.52], [1.43, 1.44, 38.1], [2.96, 6.03, 36.69], [1.43, 1.44, 35.27], [2.96, 6.03, 33.86], [1.43, 1.44, 32.44], [2.96, 6.03, 31.03], [1.43, 1.44, 29.61], [6.02, 6.03, 39.52], [4.49, 1.44, 38.1], [6.02, 6.03, 36.69], [4.49, 1.44, 35.27], [6.02, 6.03, 33.86], [4.49, 1.44, 32.44], [6.02, 6.03, 31.03], [4.49, 1.44, 29.61]], "relaxed_positions_A": [[3.06, 0.05, 6.56], [1.2, 4.62, 6.59], [4.97, 1.53, 6.59], [3.05, 3.05, 8.09], [6.12, 6.12, 8.25], [4.69, 4.71, 9.8], [1.43, 1.41, 9.81], [6.12, 3.06, 11.16], [3.06, 6.12, 11.16], [4.46, 1.66, 12.51], [1.66, 4.46, 12.51], [0.0, 0.0, 14.11], [3.06, 3.06, 14.11], [1.66, 1.66, 15.7], [4.46, 4.46, 15.7], [3.06, 0.0, 17.05], [0.0, 3.06, 17.05], [1.4, 4.72, 18.4], [4.72, 1.4, 18.4], [3.06, 3.06, 20.0], [0.0, 0.0, 20.0], [4.72, 4.72, 21.6], [1.4, 1.4, 21.6], [6.12, 3.06, 22.95], [3.06, 6.12, 22.95], [4.5, 1.63, 24.31], [1.63, 4.5, 24.31], [5.1, 5.09, 25.44], [3.32, 3.32, 25.84], [2.93, 6.11, 27.92], [6.11, 2.93, 27.92], [2.89, 2.9, 28.08], [2.96, 2.97, 39.69], [1.43, 4.5, 38.28], [2.96, 2.97, 36.86], [1.43, 4.5, 35.45], [2.96, 2.97, 33.95], [1.43, 4.5, 32.49], [2.97, 2.97, 30.97], [1.43, 4.52, 29.59], [6.02, 2.97, 39.69], [4.49, 4.5, 38.28], [6.02, 2.97, 36.86], [4.49, 4.5, 35.45], [6.02, 2.97, 33.95], [4.49, 4.49, 32.49], [6.02, 2.97, 31.0], [4.51, 4.51, 29.55], [2.96, 6.03, 39.69], [1.43, 1.44, 38.28], [2.96, 6.03, 36.86], [1.43, 1.44, 35.45], [2.96, 6.03, 33.95], [1.43, 1.44, 32.5], [2.97, 6.03, 31.0], [1.41, 1.42, 29.66], [6.02, 6.03, 39.69], [4.49, 1.44, 38.28], [6.02, 6.03, 36.86], [4.49, 1.44, 35.45], [6.02, 6.03, 33.96], [4.49, 1.44, 32.49], [6.02, 6.02, 31.04], [4.52, 1.43, 29.59]], "largest_force_eV_per_A": 0.037}, "notes_on_the_results": {"known_limit": "Against measurements of liquid metals on crystals with a gap, this method's works of separation did worse than predicting no change. They are those of ideal, clean faces, and can be many times the measured ones, above all on diamond, SiC and nitrides. Our DFT code often warns that a k-mesh, which is shifted off Γ, lacks the crystal's symmetry. For 107 bulk crystals with that warning, the HSE06 gaps were within 0.1 eV of VASP's. Its effect on the slabs is untested. ", "warnings": ["Cu₂HgSiTe₄'s bare levels, and so the dipole, are those of its partly filled plane, and may be far from a real surface's. So may the line-up, where the crystals hardly bond.", "The Fermi level has reached r²SCAN's own valence band, whose carriers hold it back, so the barriers are less sure. The edges are read just behind the relaxed atoms.", "The joined cell has rearranged, moving an atom of Te in Cu₂HgSiTe₄ by 5.1 Å, and another search could end elsewhere.", "Alone, the slab of Cu₂HgSiTe₄ has rearranged, moving an atom of Cu by 2.4 Å. Its bare levels are that slab's, and the work is measured against it."]}, "run_times": ["structure search with the learned potential PET-MAD and D3 (64 atoms): 181 s on 16 vCPUs (AMD EPYC).", "r²SCAN+rVV10 potentials and edges of a bulk crystal in our DFT code (8 atoms): 10 s on 16 vCPUs (AMD EPYC).", "HSE06 band edges of a bulk crystal in our DFT code (8 atoms): 24 s on 16 vCPUs (AMD EPYC).", "r²SCAN+rVV10 relaxation of a slab in our DFT code, 3 runs (32 to 64 atoms): 58 to 706 s each on 16 vCPUs (AMD EPYC).", "r²SCAN+rVV10 single point of a slab in our DFT code, 3 runs (32 to 64 atoms): 71 to 374 s each on 16 vCPUs (AMD EPYC, Intel Xeon)."]}